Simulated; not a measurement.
{"formula": "BaY2GeN4", "space_group": "Cmcm", "property": "relaxed structure and formation energy", "method": {"name": "r²SCAN", "program": "dft", "known_error": "On compounds other than oxides and halides in our tests, it missed measured formation enthalpies by 0.06 eV per atom and volumes by 1.6% on average. Its competing phases and elements may have used any of our builds. Put on one zero, their energies agreed within 0.13 meV per atom in nine of ten, but about one magnetic run in fifty ended in another state."}, "notes": ["A learned potential took the relaxation's first steps, and DFT finished it. No distortion of lower symmetry was looked for, except any that an order of spins or orbitals brings, so the crystal may be unstable against one.", "The hull is built from a list of measured and predicted phases of these elements, in the same method. Most of those were relaxed by a learned potential and then loosely by DFT, which in a few left the potential's cell as it was.", "In our tests the cohesive energies of 22 transition metals missed by 0.4 eV per atom on average, and a compound carries its elements' errors in proportion.", "A label such as N1 counts that element's sites, in the structure's order.", "The formation energy is relative to bcc Ba, hcp Y (ferromagnetic in r²SCAN, unlike the real metal; the moments lower that metal by about 40 meV per Y atom), diamond Ge and N₂ molecules.", "Our list of phases has no other structure of this formula, so none was compared.", "The gap in r²SCAN is typically 20 to 30% too narrow, by our tests."], "structure": {"cell": {"a": 3.433, "b": 12.198, "c": 11.83}, "sites": [["Ba", "4c", 0, 0.0904, 0.25], ["Y", "8f", 0, 0.3692, 0.0396], ["Ge", "4c", 0, 0.819, 0.25], ["N", "4a", 0, 0, 0], ["N", "4c", 0, 0.4054, 0.25], ["N", "8f", 0, 0.2576, 0.6176]], "relaxed_in": "r²SCAN", "before_relaxation": {"source": "a calculated one from the Alexandria database", "space_group": "Cmcm", "cell": {"a": 3.467, "b": 12.282, "c": 11.908}, "sites": [["Ba", "4c", 0, 0.0899, 0.25], ["Y", "8f", 0, 0.3693, 0.0394], ["Ge", "4c", 0, 0.8187, 0.25], ["N", "4a", 0, 0, 0], ["N", "4c", 0, 0.4061, 0.25], ["N", "8f", 0, 0.2578, 0.6171]]}}, "values": {"formation_energy_eV_per_atom": -1.259, "energy_above_hull_meV_per_atom": 64, "cohesive_energy_eV_per_atom": 5.42, "band_gap_eV": 1.22, "gap_is_direct": true, "least_direct_gap_eV": 1.22, "density_g_per_cm3": 5.95, "volume_Å3_per_atom": 15.48, "magnetic_order": "none", "dimensions_of_bonding": 3, "is_polar": false, "nearest_neighbours_Å": {"Ge–N": 1.82, "Y–N": 2.3, "Ba–N": 2.84}, "neighbours": {"Ba": "8 N (2 at 2.84, 4 at 2.97 and 2 at 3.16 Å)", "Y": "6 N at 2.30 to 2.53 Å, 2 Ge at 3.09 Å and 5 Y (1 at 3.32, 2 at 3.43 and 2 at 3.50 Å) [YN₆ octahedron, angles 75 to 104°]", "Ge": "4 N (2 at 1.82 and 2 at 2.01 Å) and 4 Y at 3.09 Å", "N1": "4 Y at 2.39 Å and 2 Ba at 3.16 Å", "N2": "2 Ge at 2.01 Å (117° apart), 2 Y at 2.53 Å and 2 Ba at 2.84 Å", "N3": "1 Ge at 1.82 Å, 3 Y (1 at 2.30 and 2 at 2.49 Å) and 2 Ba at 2.97 Å"}, "shortest_distances_of_other_pairs_Å": {"Ba–Ge": 3.27, "Ba–Ba": 3.43, "Ge–Ge": 3.43, "Ba–Y": 3.86}, "lowest_mixture_of_other_formulas": [{"formula": "YN", "space_group": "Fm-3m", "share_of_atoms": 0.5, "formation_energy_eV_per_atom": -1.959, "structure_is_from": "the Materials Project"}, {"formula": "BaGeN2", "space_group": "Cmce", "share_of_atoms": 0.5, "formation_energy_eV_per_atom": -0.687, "structure_is_by_analogy": true}], "energy_above_that_mixture_meV_per_atom": 64}, "notes_on_the_results": {"notes": ["Through its 8 N, Ba shares faces with 2 Ba, edges with 10 Y and 3 Ge, and corners with 2 Ba, 4 Y and 2 Ge. Through its 6 N, Y shares edges with 5 Ba, 5 Y and 2 Ge, and corners with 2 Ba, 3 Y (Y–N–Y 160 to 180°) and 1 Ge. Through its 4 N, Ge shares edges with 3 Ba and 4 Y, and corners with 2 Ba, 2 Y and 2 Ge (Ge–N–Ge 117°).", "No moments survive from a start with parallel spins.", "The band gap is direct, at the zone-boundary point k = (0, 1, 0). The valence bands are as high at Γ, to within 0.01 eV. Here k is in the reciprocal axes of the conventional cell."]}, "run_times": {"relaxation_and_ground_state": ["The learned potential PET-MAD, first guess at the structure, which DFT may not use (16 atoms): 12 s on 4 vCPUs (Intel Xeon).", "r²SCAN single point, 2 runs (16 atoms): 22 s (48 k-points, spin-polarised) and 26 s (180 k-points) on 4 vCPUs (AMD EPYC).", "r²SCAN relaxation (16 atoms, 48 k-points, 5 steps): 19 s on 4 vCPUs (AMD EPYC).", "r²SCAN single point with band energies (16 atoms, 48 k-points, bands at 71 k-points): 8 s on 16 vCPUs (AMD EPYC).", "r²SCAN single point with band energies (16 atoms, 48 k-points, bands at 19 k-points): 16 s on 4 vCPUs (AMD EPYC).", "Together these used 8.5 vCPU-minutes."]}}